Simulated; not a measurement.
{"formula": "Ba2CuGa2", "space_group": "C2/m", "property": "orbital make-up of the electronic states", "method": {"name": "r²SCAN, with Löwdin's projections of the states", "program": "our DFT code", "known_error": "In our tests on 61 crystals, our DFT code and VASP agreed within 0.05 eV on a centre and 1 point on a share nine times in ten, but another choice of orbitals often changes a share by 10 to 60% of itself, and typically moves a centre by 0.1 eV, or by 0.3 for an early metal's d and 0.7 for a metal's p."}, "notes": ["Our DFT code projects the states on free atoms' orbitals, made orthogonal by Löwdin's method, and our own script averages over energy, so counts and shares are approximate.", "A shell's centre is the mean energy of the middle 80% of its filled states, over all its element's atoms, and its marks are the means around their 10% and 90% points. Its count includes its share of the bonds, so a formally empty shell has one too.", "Energies are from the Fermi level, and states are counted down to −12 eV, or −17 for Ba 5p, Ga 4s and Ga 4p. A shell may have gaps between its marks, so its centre is a mean and needn't be a level. Weight in a distant band can pull a mark far out, and the centre too.", "Densities of states are of both spins, and are converged to about 5%, except beside narrow peaks and in dips. Those at the Fermi level are averaged over about 0.1 eV, so beside a steep edge they take in its tail.", "The rest of the states lies in shells that aren't named, such as most elements' outer s, or in no orbital, as between the atoms. Most metals' empty p shells aren't projected on, so their neighbours' counts and shares take in part of that weight.", "The empty d shell of Ba is projected on for the shares, and not for the counts.", "The d shell of Ba is wide enough to take in part of the neighbours' states, so its weight at the Fermi level can be too high.", "These states are calculated without spin–orbit coupling, which would split Ba 5p."], "values": {"filled_shells": {"Ba 5p": {"electrons_per_atom": 5.9, "centre_eV": -13.92, "lower_mark_eV": -14.4, "upper_mark_eV": -13.5}, "Cu 3d": {"electrons_per_atom": 9.8, "centre_eV": -2.72, "lower_mark_eV": -3.0, "upper_mark_eV": -2.3}, "Ga 4s": {"electrons_per_atom": 1.5, "centre_eV": -5.92, "lower_mark_eV": -7.3, "upper_mark_eV": -2.5}, "Ga 4p": {"electrons_per_atom": 2.8, "centre_eV": -1.69, "lower_mark_eV": -6.5, "upper_mark_eV": -0.3}}, "states_at_the_fermi_level_per_eV_per_atom": 0.59, "mean_states_per_eV_per_atom_in_ranges_from_the_fermi_level": {"−1.5 to 0 eV": 0.65, "−0.3 to 0 eV": 0.72, "0 to 0.3 eV": 0.62, "0 to 1.5 eV": 0.53}, "shares_at_the_fermi_level_percent": {"Ga 4p": 46, "Ba 5d": 39, "Cu 3d": 4, "Ga 4s": 3, "the rest": 9}, "states_at_the_fermi_level_per_eV_per_atom_of_its_element": {"Ba 5d": 0.58, "Cu 3d": 0.12, "Ga 4s": 0.04, "Ga 4p": 0.68}}, "structure": {"cell": {"a": 10.934, "b": 5.182, "c": 10.994, "beta": 115.54}, "sites": [["Ba", "4i", 0.0908, 0, 0.3694], ["Ba", "4i", 0.3177, 0, 0.8279], ["Cu", "4i", 0.3524, 0, 0.1414], ["Ga", "4i", 0.0995, 0, 0.9633], ["Ga", "4i", 0.4057, 0, 0.3865]], "relaxed_in": "r²SCAN", "starting_structure": "a calculated one from the Alexandria database"}, "ground_state": {"method": "r²SCAN", "program": "our DFT code", "energy_above_hull_meV_per_atom": 111, "magnetic_order": "none"}, "notes_on_the_results": {"notes": ["Within 1.5 eV of the Fermi level the density of states, per eV and atom and averaged over about 0.1 eV, is highest (0.79) at −0.25 eV. It stays above half of that from −1.58 to +1.43 eV, which reaches beyond those 1.5 eV. Within 1.5 eV of the Fermi level it is lowest (0.34) at the upper end of that range."]}, "run_times": {"this_property": ["Our DFT code, r²SCAN single point with density of states, 2 runs (10 atoms, 8×8×8 k-mesh, 15×15×15 k-mesh for the density of states): 2.0 to 2.2 min each on 16 vCPUs (AMD EPYC).", "Of these, the runs added for the analysis of the shells (methods run: r²SCAN) used 35 vCPU-minutes.", "Of these, the runs added for the analysis of the Fermi level (methods run: r²SCAN) used 32 vCPU-minutes.", "A calculation may also rest on runs that weren't added for it."]}}